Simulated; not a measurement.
{"step": "Ir(MeCp)(chd)* → Ir(MeCp)* + chd*", "covered_by": "O*, 8 in the cell, or 5.0 a nm²", "abbreviations": {"MeCp": "methylcyclopentadienyl, C6H7", "chd": "1,3-cyclohexadiene, C6H8"}, "face": "Ir(111)", "about": "Part of a network of reactions for the thermal atomic layer deposition of Ir on itself. The slab was cut from the crystal at rev-vdW-DF2's lattice (a = 3.859 Å), and is 11.1 Å thick, with its lowest 67% of atoms held. In rev-vdW-DF2's tests of this slab with Cl, CO and an adatom, a finer k-mesh than the energies' moved an energy of adsorption by up to 0.02 eV (1.0%), a wider cell (where the site was the same) by 0.05 eV (2.3%), and more held layers by 0.06 eV (2.9%), where the percentages are of those energies' mean size.", "method": "Plane-wave PAW DFT in our DFT code. rev-vdW-DF2 made the structures and vibrations, from starts that learned potentials proposed, and r²SCAN+rVV10, optB88-vdW and RPBE are single points on those structures. optB88-vdW is close kin to rev-vdW-DF2, so their agreement shows little. RPBE has no dispersion, so it binds large fragments too weakly, to the slab and to each other. A star marks what is adsorbed. Energies are electronic, with no zero-point energy unless they say so. PET-MAD ran with D3 dispersion. The slab is Ir150, with its lowest 100 atoms held, in a cell of 1.61 nm² by 32.5 Å, with a dipole correction. Its k-mesh is 2×2 shifted for structures and 3×3 shifted for energies, which are extrapolated from a Gaussian smearing of 0.2 eV. Each energy had a search for lower electronic states. rev-vdW-DF2's also tested for a magnet, and the other methods have spin only where it found one. In a bond or a structure the slab's atoms are marked (s) and the layer's (l), and z is from the slab's highest atom under the layer alone. Atoms count as bonded within 1.22 times the sum of their covalent radii plus 0.1 Å, and hollows of different stacking aren't told apart. Wavenumbers are with the slab held still, so by the reduced mass the stretch of a bond to one of its atoms is too low, by up to about half where that atom is much the lighter. The layer is held still too, so the stretch of a heavy atom's bond to one of its light atoms can be several times too low. The layer's copies are spectators, and whatever the equation names is added to them. Every structure has that same count, which stay whole on the slab but are arranged anew, and its energy is taken against the layer alone, as its own search arranged it, which needn't be the lowest way. What is added can squeeze the spectators into the rest of a small cell, which can cost more than on a wide face at this coverage. Only a metal atom that is added, bare or in a complex, may bond to spectators, and not if one of its ligands is their like. Any other bond to one counts as another species, and so as another step. Whether such a layer would form, or last at a process's temperature, isn't tested here. Each reactant and product is at its lowest found, in a cell of its own with the whole layer. But Ir(MeCp)(chd)* was sought by landing the free molecule, so a lower form may lie behind a barrier. A path may pass through such a form, and the values still count from the given one.", "the_layer_alone_in_rev-vdW-DF2": {"copies_by_their_bonds": {"O to 3 Ir": 8}}, "search": "The learned potential PET-MAD began 32 scans, tried tops in 32 further arrangements of the spectators, and refined the lowest.", "known_errors": ["Against 15 barriers of small molecules on Ru, Rh, Ir and NiAl, derived from measurements (three are those of functionals that match molecular beams, one of them RPBE), the mean absolute error was 0.41 eV (46% of the mean size) in rev-vdW-DF2, 0.50 (55%) in r²SCAN+rVV10, 0.35 (39%) in optB88-vdW and 0.16 (18%) in RPBE. On average rev-vdW-DF2 put the 7 from the gas 0.56 eV (77%) too low, the 5 splittings on the surface 0.29 eV (31%) too low and the 3 recombinations 0.28 eV (22%) too high. In rev-vdW-DF2, 29 differences between them of over 0.2 eV (0.87 on average) were 58% off, and 86% had the right sign. So rev-vdW-DF2 missed our pass mark (0.2 eV and 25%, with differences under 50% off and 85% right in sign). RPBE met it. Trends between faces are barely tested. No measured case had a halogen, a precursor or a large ligand, or was on Mo or a silicide.", "In all 26 whole reactions that were checked against tabulated enthalpies (of metal halides, carbonyls and RuO₄), all four methods put the way from the gaseous precursor to the film too far uphill, by a mean 1.6 to 1.9 eV a molecule (47% to 57% of the mean size). Their spread doesn't show this error, and how it's shared among the steps is unknown.", "That check is of clean faces. Among spectators only two values were checked, water's binding among O on Ru and CO's barrier to burning among O on Rh (with 0.44 of a layer, against the measured 0.5), and the mean absolute error was 0.18 eV (20% of the mean size) in rev-vdW-DF2, 0.33 (37%) in r²SCAN+rVV10, 0.18 (21%) in optB88-vdW and 0.27 (30%) in RPBE. These are too few for a pass.", "A lower arrangement may exist. A fragment that is no step's reactant has seldom had such a start.", "Of 161 random states and tops on covered faces, a search twice as long from another seed found one lower by over 0.1 eV for 29 (18%), by 1.12 eV at most, and only a higher one for 25. It found one for 1 of the 2 that had none.", "In 14 random cases with no spin in the narrower cells, VASP's r²SCAN+rVV10 gave the saddles' heights over their two ends within 0.008 eV of this program's on average (1.0% of their mean size), and 0.04 eV at worst."], "outcome": "Its barrier is unknown, which doesn't show that the step is slow. DFT converged no saddle on the lowest proposed path, and gave no sound estimate of its top.", "run_times": ["a search for a fragment's layers with the learned potential PET-MAD (179 atoms): 2,130 s on 16 vCPUs (AMD EPYC).", "anneals by molecular dynamics, and relaxations with a learned potential, and not DFT (158 atoms): 141 s on one shared H100.", "relaxations with a learned potential, and not DFT (158 atoms): 1 s on one shared H100.", "rev-vdW-DF2 relaxation of a slab in our DFT code, 4 runs (158 atoms): 162 to 243 s each on 16 vCPUs (AMD EPYC).", "a run of our DFT code that needed more memory, 2 runs (158 atoms): 214 to 340 s each on 16 vCPUs (AMD EPYC).", "rev-vdW-DF2 single point on a slab in our DFT code, with a search for lower electronic states, 2 runs (158 atoms): 683 to 1,014 s each on 32 vCPUs (AMD EPYC).", "a search for a fragment's poses with the learned potential PET-MAD (178 atoms): 1,003 s on 16 vCPUs (AMD EPYC).", "a search for a step's saddles with the learned potential PET-MAD, 2 runs (178 to 186 atoms): 8,020 to 8,331 s each on 16 vCPUs (AMD EPYC, Intel Xeon).", "a search for a fragment's poses among spectators with the learned potential PET-MAD (186 atoms): 926 s on 16 vCPUs (Intel Xeon).", "rev-vdW-DF2 search for a saddle and its ends in our DFT code, with the learned potential PET-MAD choosing the steps (186 atoms): 39,681 s on 16 vCPUs (Intel Xeon).", "r²SCAN+rVV10 single point on a slab in our DFT code, with a search for lower electronic states (158 atoms): 910 s on 16 vCPUs (AMD EPYC).", "optB88-vdW single point on a slab in our DFT code, with a search for lower electronic states (158 atoms): 325 s on 16 vCPUs (AMD EPYC).", "RPBE single point on a slab in our DFT code, with a search for lower electronic states (158 atoms): 229 s on 16 vCPUs (AMD EPYC).", "rev-vdW-DF2 single point on a slab in our DFT code, with a search for lower electronic states (158 atoms): 134 s on 16 vCPUs (AMD EPYC).", "rev-vdW-DF2 relaxation of a held top in our DFT code, with the learned potential PET-MAD choosing the steps (186 atoms): 2,979 s on 16 vCPUs (Intel Xeon)."]}